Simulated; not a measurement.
{"formula": "Na2CdPdF6", "space_group": "P2_1/c", "property": "effective masses", "method": {"name": "r²SCAN without spin–orbit coupling or phonons, as the bare bands' conductivity masses, averaged over each edge's carriers at 300 K", "program": "The DFT code and BoltzTraP2 26.3.1"}, "notes": ["A carrier's mass is the harmonic mean over directions.", "The distance to the next band is the least at one k-point, among the states within 0.1 eV of the edge.", "A density-of-states mass gives the effective density of states at 300 K, and can lie under the conductivity mass where a band isn't parabolic.", "Values are capped at 50 mₑ. A heavier mass is only rough, and the interpolation's noise can make it far too light.", "Coordinates of k are in the reciprocal axes of the conventional cell.", "The remaining notes are on the crystal's structure and ground state.", "In our tests on compounds of Rh, Ir, Pd, Pt or Au with oxygen or a halogen, the gap in r²SCAN was typically 30 to 50% narrower than HSE06's, which may itself be too wide."], "caution": "Some of these results are doubtful; see the notes after them.", "values": {"electron_mass_mₑ": 8.0, "electron_masses_by_direction_mₑ": {"along b": 2.7, "at 6° from a": "over 50", "at 6° from the normal to the ab plane": "over 50"}, "electron_density_of_states_mass_mₑ": 21, "effective_density_of_conduction_states_at_300_K_per_cm3": 2.5e+21, "conduction_bottom_at": "zone-boundary point k = (0.5, 0.5, 0)", "distance_to_the_next_conduction_band_eV": 0.0, "hole_mass_mₑ": 19, "hole_masses_by_direction_mₑ": {"at 22° from [101]": 8.7, "along b": 31, "at 20° from [10−1]": "over 50"}, "hole_density_of_states_mass_mₑ": 17, "effective_density_of_valence_states_at_300_K_per_cm3": 1.7e+21, "valence_top_at": "Γ", "distance_to_the_next_valence_band_eV": 0.0}, "structure": {"cell": {"a": 5.242, "b": 5.599, "c": 10.892, "beta": 116.38}, "sites": [["Na", "4e", 0.2848, 0.0636, 0.7535], ["Cd", "2a", 0, 0, 0], ["Pd", "2d", 0.5, 0, 0.5], ["F", "4e", 0.0426, 0.091, 0.1958], ["F", "4e", 0.3308, 0.696, 0.0978], ["F", "4e", 0.4132, 0.2175, 0.0831]], "relaxed_in": "r²SCAN", "starting_structure": "a calculated one from the Alexandria database"}, "ground_state": {"method": "r²SCAN", "program": "dft", "energy_above_hull_meV_per_atom": 66, "magnetic_order": "none"}, "notes_on_the_results": {"notes": ["Electrons, whose edge lies at the zone-boundary point k = (0.5, 0.5, 0): 2.73 mₑ along b, 140 at 6° from a and 860 at 6° from the normal to the ab plane, with a harmonic mean of 8.02. Their density-of-states mass, with all bands and valleys, is 21.5 mₑ. Two bands meet at the edge, to within 5 meV.", "Holes, whose edge lies at Γ: 8.66 mₑ at 22° from [101], 30.8 along b and 80 at 20° from [10−1], with a harmonic mean of 18.7. Their density-of-states mass, with all bands and valleys, is 16.8 mₑ. At the edge's own wavevector, the next band lies 0.10 eV lower. Among the states within 0.1 eV of the edge, that vertical distance falls to zero.", "HSE06 puts the conduction bottom at zone-boundary point k = (0.5, 0.5, −0.5), so the electrons' masses may differ from these.", "HSE06 puts the valence top at zone-boundary point k = (0.5, 0.5, −0.5), so the holes' masses may differ from these.", "The gap of these bands, 1.97 eV, is well under HSE06's with spin–orbit coupling, 3.81, so their edges may be other states than the real ones, or have other shapes."], "on_the_method": {"known_error": "We have no test on bands as narrow as its electrons' and holes', whose masses depend strongly on the functional, and whose real carriers often hop as small polarons."}}, "run_times": {"this_property": ["r²SCAN single point with band energies, 5 runs (20 atoms, 36 k-points): from 9 s (bands at 98 k-points) to 37 s (bands at 320 k-points) on 16 vCPUs, summing to 2.0 min.", "r²SCAN single point with band energies (20 atoms, 36 k-points, bands at 1 k-point): 17 s on 4 vCPUs (Intel Xeon).", "BoltzTraP2, band interpolation and Boltzmann transport (20 atoms, 8 bands, 409 irreducible k-points): 6 s on 4 vCPUs (Intel Xeon).", "Together these used 33 vCPU-minutes."]}}